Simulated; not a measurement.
{"formula": "Ba3Bi2Se6", "space_group": "C2/m", "property": "surface energy and band edges", "of": {"face": "(1 1 0)", "termination": "Se, with Se at 0.17 Å, BaBi at 0.47 Å and Se at 0.86 Å beneath it as cut"}, "method": {"name": "r²SCAN+rVV10 on a slab", "program": "dft"}, "notes": ["The cut parts a slightly buckled plane of atoms, and a face that ends in the whole plane can have very different values.", "The cut breaks 8.2 Ba–Se (3.16 to 3.42 Å) and 4.7 Bi–Se (2.90 to 3.13 Å) bonds per nm², for the two new faces together.", "The slab is bare and stoichiometric. A learned potential (PET-OMat) chose its cut and starting positions, from which r²SCAN+rVV10 relaxed it.", "The values leave out spin–orbit coupling.", "The remaining notes are on the crystal's structure and ground state.", "The ground state's band edges weren't searched for again with spin–orbit coupling, so its gap with that may be too wide. The ground state's two gaps alone don't show whether spin–orbit coupling has inverted the bands.", "Without spin–orbit coupling, the gap in r²SCAN+rVV10 of a compound of Pb, Bi or Po can be far wider than the real one, as it is in PbTe and Bi₂Te₃.", "With spin–orbit coupling a gap in r²SCAN+rVV10 is usually too narrow, unless the bands are inverted, so it needn't be nearer the real one than the gap without."], "caution": "Some of these results are doubtful; see the notes after them.", "structure": {"cell": {"a": 14.861, "b": 4.388, "c": 22.179, "beta": 92.66}, "sites": [["Ba", "4i", 0.0943, 0, 0.3674], ["Ba", "4i", 0.1573, 0, 0.7623], ["Ba", "4i", 0.3656, 0, 0.0455], ["Bi", "4i", 0.1001, 0, 0.1372], ["Bi", "4i", 0.3663, 0, 0.4498], ["Se", "2a", 0, 0, 0], ["Se", "2c", 0, 0, 0.5], ["Se", "4i", 0.1896, 0, 0.2462], ["Se", "4i", 0.256, 0, 0.5797], ["Se", "4i", 0.275, 0, 0.9042], ["Se", "4i", 0.4383, 0, 0.34], ["Se", "4i", 0.4789, 0, 0.1719]], "relaxed_in": "r²SCAN+rVV10", "starting_structure": "a calculated one from the Open Quantum Materials Database", "slab": {"atoms": 66, "thickness_A": 12.6, "surface_cell": {"a": 7.75, "b": 22.18, "gamma": 92.5}}}, "values": {"surface_energy_J_per_m2": null, "ionisation_energy_eV": null, "electron_affinity_eV": null}, "ground_state": {"method": "r²SCAN+rVV10", "program": "dft", "energy_above_hull_meV_per_atom": 50, "magnetic_order": "none"}, "notes_on_the_results": {"notes": ["More than 3.5 Å below the face, neighbouring atoms move 0.5 Å against each other as the slab relaxes, so it may no longer be a piece of this crystal. So its figures are unreliable, and none is given as a value."], "on_the_method": {"known_error": "None applies, since it gives no value."}}, "run_times": {"this_property": ["The learned potential PET-OMat, first guess at the structure, which DFT may not use (22 atoms): 10 s on 4 vCPUs (AMD EPYC).", "The learned potential PET-OMat, screening and relaxations of candidate slabs, 3 runs (at most 128 atoms): from 70 s (1 face) to 12 min (16 faces) on 16 vCPUs, summing to 16 min.", "r²SCAN+rVV10 single point, 14 runs: from 8 s (22 atoms, 16 k-points, cell with vacuum) to 6.3 min (176 atoms, 4 k-points, cell with vacuum) on 16 vCPUs, summing to 21 min.", "r²SCAN+rVV10 relaxation in a fixed cell, 7 runs (cell with vacuum): from 34 s (22 atoms, 18 k-points, 4 steps) to 4.8 min (176 atoms, 2 k-points, 10 steps) on 16 vCPUs, summing to 19 min.", "r²SCAN+rVV10 single point with band energies, 5 runs: from 9 s (22 atoms, 20 k-points, bands at 1 k-point) to 21 min (176 atoms, 4 k-points, bands at 10 k-points, cell with vacuum) on 16 vCPUs, summing to 34 min.", "HSE06 single point with band energies (22 atoms, 20 k-points, bands at 4 k-points): 2.2 min on 32 vCPUs (Intel Xeon).", "HSE06 single point, 2 runs (cell with vacuum): 2.9 min (44 atoms, 6 k-points) and 3.8 min (22 atoms, 16 k-points) on 16 vCPUs.", "Together these used 27 vCPU-hours.", "These runs were for 4 cuts of its faces together."]}}